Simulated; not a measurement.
{"formula": "Fe2Ni3Ir", "space_group": "P2_1/m", "property": "Bader charges", "method": {"name": "r²SCAN, with Bader's analysis of the density", "program": "our DFT code", "known_error": "In our tests on over 100 crystals, our DFT code's and VASP's mean charges of an element differed by 0.01 e in the median, and by about 0.3 e at most, in perchlorates, where our DFT code's match a calculation with all the electrons."}, "notes": ["Sites are numbered by element in the order of the structure's list, and are given only where an element's atoms differ by 0.05 e or more.", "A Bader charge is not an oxidation state: in a salt it's usually smaller, and in an alloy it also counts how the atoms share the space.", "Our own script averages the atoms' charges, and gives any maximum of the density on a bond between two like atoms of a non-metal or metalloid to those atoms.", "Electrons between the atoms, as in an electride, count as an atom's unless the density has a maximum there.", "The values leave out spin–orbit coupling.", "The remaining notes are on the crystal's structure and ground state.", "r²SCAN puts the magnetic metals Cr, Fe and Co too low in energy beside many of their compounds, so one that has been made can seem unstable, most of all where that element is among its competing phases.", "The magnetic orders were compared without spin–orbit coupling, which is strong on Ir, and can change which is lowest.", "r²SCAN can give a metal moments that are too large, or that the real one lacks, and can choose the wrong order."], "structure": {"cell": {"a": 5.121, "b": 3.645, "c": 7.586, "beta": 91.53}, "sites": [["Fe", "2e", 0.13, 0.25, 0.0875], ["Fe", "2e", 0.6504, 0.25, 0.4118], ["Ni", "2e", 0.114, 0.25, 0.7542], ["Ni", "2e", 0.123, 0.25, 0.4196], ["Ni", "2e", 0.6356, 0.25, 0.0815], ["Ir", "2e", 0.6126, 0.25, 0.7456]], "relaxed_in": "r²SCAN", "starting_structure": "a calculated one from the Alexandria database"}, "values": {"mean_charges_e": {"Fe": 0.57, "Ni": -0.08, "Ir": -0.88}, "charges_of_unlike_sites_e": {"Fe1": 0.53, "Fe2": 0.6}, "mean_basin_volumes_Å3": {"Fe": 10.1, "Ni": 11.1, "Ir": 17.3}}, "ground_state": {"method": "r²SCAN", "program": "our DFT code", "energy_above_hull_meV_per_atom": 42, "magnetic_order": "ferromagnetic"}, "run_times": {"this_property": ["Our DFT code, r²SCAN single point with Bader charges (12 atoms, 630 k-points, spin-polarised): 2.3 min on 16 vCPUs (AMD EPYC)."]}}